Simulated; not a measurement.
{"formula": "Pr2CoTiO6", "space_group": "P2_1/c", "property": "altermagnetism and spin splitting", "method": {"name": "r²SCAN+U (U = 2.3 eV on Co and 1.4 eV on Ti)", "program": "our DFT code", "known_error": "Its classing of a given order agreed with a second analysis for all 137 antiferromagnets in our tests, so it is as sure as the calculated order and structure."}, "notes": ["The class leaves out the moments of the 4f electrons that are held in the core, and so holds only while those have no order of their own.", "The remaining notes are on the crystal's structure and ground state.", "Pr is calculated as trivalent, with its 4f electrons held in the core, so their moment and levels are left out. Its PAW file is pslibrary's, regenerated with an added f projector that was set by agreement with VASP.", "Pr's filled 4f level can really lie above the anions' bands, and narrow the gap greatly.", "In our tests on oxides, the gap in r²SCAN with a U missed measured ones by 0.5 eV on average, and was about as often too wide as too narrow.", "r²SCAN+U can choose the wrong magnetic order, or give one to a crystal that really has none."], "structure": {"cell": {"a": 5.504, "b": 5.671, "c": 9.573, "beta": 125.03}, "sites": [["Pr", "4e", 0.2369, 0.0529, 0.7493], ["Co", "2a", 0, 0, 0], ["Ti", "2d", 0.5, 0, 0.5], ["O", "4e", 0.1707, 0.1983, 0.4555], ["O", "4e", 0.2554, 0.7163, 0.4516], ["O", "4e", 0.3459, 0.0251, 0.2583]], "relaxed_in": "r²SCAN+U (U = 2.3 eV on Co and 1.4 eV on Ti)", "starting_structure": "a calculated one from the Open Quantum Materials Database"}, "values": {"is_altermagnet_without_4f_moments": false, "largest_spin_moment_within_a_sphere_without_4f_moments_μB": 2.6, "best_other_order_less_best_altermagnet_meV_per_magnetic_atom": -4.1}, "ground_state": {"method": "r²SCAN+U", "program": "our DFT code", "energy_above_hull_meV_per_atom": 0, "magnetic_order_without_4f_moments": "antiferromagnetic"}, "notes_on_the_results": {"notes": ["In the calculated order, spins are opposed in all of the Co–Co pairs at 5.50 Å and in half at 5.57 Å. The real crystal's pattern can be another.", "It isn't an altermagnet, since a translation takes one spin's atoms to the other's, which makes the two spins' bands the same at every k-point. Of the orders that were searched, the best altermagnet lies 4.1 meV per Co higher. That compares the best order of each sort on the structure and k-points of the search's rougher runs, and so leaves out what each gains by relaxing."]}}